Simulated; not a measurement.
{"formula": "BaSrAg2P2", "space_group": "P-3m1", "property": "Seebeck coefficient against doping and temperature", "of": {"carriers": "electrons"}, "method": {"name": "Boltzmann equation at a constant relaxation time, on HSE06's bands with spin–orbit coupling, as our own script fitted them to its levels and r²SCAN's", "program": "The DFT code and BoltzTraP2 26.3.1", "known_error": "In our tests on 16 doped crystals with gaps under 1 eV in r²SCAN, it missed 66 measured coefficients by 20 μV/K in the median, and nine in ten by under 70. Our checks add no k-points between the lines that a note describes, so a value can occasionally be off by several times what they show, above all where many bands cross near an edge, as in a supercell."}, "notes": ["Each mass is that of one parabolic band with as many electrons and the same conductivity or Seebeck coefficient. Those are of the electrons alone, and count the undoped crystal's own among them.", "While one sign of carrier conducts, the coefficient depends on how the relaxation time changes with energy, and not on its length. The second set of values has scattering in proportion to the density of states, which in doped crystals missed measurements by more, nearly always falling short, and sometimes had the wrong sign.", "The highest power factor is sought among the dopings of 10¹⁷ to 10²¹ per cm³ that give the coefficient the carriers' own sign, and leave the Fermi level within 0.5 eV of the gap.", "Doping only moves the Fermi level in the static crystal's bands, which is crude at 10²¹ per cm³. Phonon drag and polarons are left out, and whether the crystal can be so doped or so heated isn't calculated."], "caution": "Some of these results are doubtful; see the notes after them.", "structure": {"cell": {"a": 4.438, "c": 8.542}, "sites": [["Ba", "1a", 0, 0, 0], ["Sr", "1b", 0, 0, 0.5], ["Ag", "2d", "1/3", "2/3", 0.2653], ["P", "2d", "1/3", "2/3", 0.7391]], "relaxed_in": "r²SCAN+rVV10", "starting_structure": "a calculated one from the Open Quantum Materials Database"}, "values": {"net_doping_per_cm3": [1e+18, 1e+19, 1e+20, 1e+21], "seebeck_coefficient_microvolt_per_K": {"300 K": [-628, -430, -232, -56], "600 K": [-661, -490, -292, -102], "900 K": [75, -460, -329, -138]}, "seebeck_coefficient_with_scattering_by_density_of_states_microvolt_per_K": {"300 K": [-616, -418, -223, -48], "600 K": [-375, -475, -280, -88], "900 K": [415, -63, -305, -116]}, "seebeck_coefficient_by_axis_microvolt_per_K": {"a": {"300 K": [-628, -430, -232, -55], "600 K": [-662, -489, -291, -101], "900 K": [64, -461, -327, -135]}, "c": {"300 K": [-625, -428, -238, -82], "600 K": [-640, -522, -326, -143], "900 K": [258, -430, -379, -192]}}, "conductivity_over_relaxation_time_1e18_per_ohm_m_s": {"300 K": [0.036, 0.36, 3.6, 34], "600 K": [0.035, 0.35, 3.5, 33], "900 K": [0.17, 0.36, 3.3, 31]}, "conductivity_over_relaxation_time_by_axis_1e18_per_ohm_m_s": {"a": {"300 K": [0.052, 0.52, 5.3, 49], "600 K": [0.052, 0.51, 5.0, 47], "900 K": [0.24, 0.52, 4.8, 45]}, "c": {"300 K": [0.0026, 0.026, 0.25, 3.1], "600 K": [0.003, 0.029, 0.29, 3.5], "900 K": [0.031, 0.039, 0.34, 3.9]}}, "undoped_seebeck_coefficient_microvolt_per_K": {"600 K": 338, "900 K": 228}, "undoped_seebeck_coefficient_with_scattering_by_density_of_states_microvolt_per_K": {"600 K": 610, "900 K": 413}, "undoped_seebeck_coefficient_by_axis_microvolt_per_K": {"a": {"600 K": 323, "900 K": 219}, "c": {"600 K": 548, "900 K": 347}}, "undoped_conductivity_over_relaxation_time_1e18_per_ohm_m_s": {"600 K": 0.011, "900 K": 0.19}, "undoped_conductivity_over_relaxation_time_by_axis_1e18_per_ohm_m_s": {"a": {"600 K": 0.015, "900 K": 0.27}, "c": {"600 K": 0.0023, "900 K": 0.039}}, "undoped_carriers_of_each_sign_per_cm3": {"600 K": 7.1e+16, "900 K": 1.3e+18}, "fermi_level_above_the_conduction_band_bottom_eV": {"300 K": [-0.13, -0.07, 0.0, 0.13], "600 K": [-0.3, -0.18, -0.06, 0.12], "900 K": [-0.44, -0.31, -0.13, 0.11]}, "conductivity_mass_in_electron_masses": {"300 K": [0.79, 0.79, 0.79, 0.83], "600 K": [0.81, 0.81, 0.82, 0.86], "900 K": [0.85, 0.85, 0.85, 0.9]}, "seebeck_mass_in_electron_masses": {"300 K": [2.8, 2.8, 2.7, 1.9], "600 K": [2.3, 2.3, 2.2, 1.8], "900 K": [2.0, 2.0, 2.0, 1.8]}, "highest_power_factor_over_relaxation_time_1e10_W_per_m_K2_s": {"300 K": 22, "600 K": 41, "900 K": 61}, "doping_at_that_power_factor_per_cm3": {"300 K": 2e+20, "600 K": 4e+20, "900 K": 7e+20}, "seebeck_coefficient_at_that_power_factor_microvolt_per_K": {"300 K": -167, "600 K": -168, "900 K": -168}, "gap_of_these_bands_eV": 0.72}, "ground_state": {"method": "r²SCAN+rVV10", "program": "dft", "energy_above_hull_meV_per_atom": 0, "magnetic_order": "none"}, "notes_on_the_results": {"notes": ["The bands are r²SCAN's, corrected by a fit to HSE06's own levels at 42 k-points. Near the edges the fit misses a point that is left out of it by about 4 meV, on average.", "The bands have a gap of 0.72 eV, against a gap of 0.39 eV in r²SCAN with spin–orbit coupling.", "Within 0.3 eV of their bottom, the conduction bands have minima at L (3 valleys). Valleys with a barrier of under 15 meV between them count as one. Where two bands cross, the interpolation can make the crossing look like a valley.", "The sums count the calculated bands' states within 1.2 eV of the band edges, with BoltzTraP2's limit on the Fermi function's argument (fd._FD_XMAX) set to 60. For the second set, our script finds the mean squared velocity at each energy in bins of 0.005 meV, on up to eight randomly shifted k-meshes.", "BoltzTraP2 interpolated the bands from 406 k-points that symmetry leaves distinct, and misses further points near the edges by about 1 meV. The crystal's lattice planes lie up to 8.5 Å apart, so each k-point near a band edge was put on a line of 20 across the zone, at right angles to those planes. As a check, the sums were repeated with lines of half as many, and with a Fourier series that is smoother from one line to the next, each time with other random shifts. That changes the given tables of Seebeck coefficients and conductivities by 1% or less, with a coefficient's size taken as at least 86 μV/K and at most 500.", "The undoped crystal's own electrons and holes change the coefficient by 10 μV/K or more up to 10¹⁸ per cm³ at 600 K and up to 10¹⁹ at 900 K, and the second set's often at heavier doping and lower temperature too. Those values, of which some even have their sign reversed, hang on the gap, and on giving electrons and holes the same relaxation time.", "The undoped values hang on the gap, and the coefficient above all on the assumption that electrons and holes have the same relaxation time. At 600 K they hold only for a perfect crystal, since a real one's defects can outnumber so few carriers. At 300 K so few carriers cross the gap that they aren't given.", "The values without an axis are for grains of all orientations side by side. It can conduct under 5% as well along c as it does at best, so the coefficient there is of little use, and a few carriers of the other sign can set it.", "The remaining notes are on the crystal's structure and ground state.", "In r²SCAN+rVV10, a gap as narrow as this crystal's is often half the real one, or less."]}, "run_times": {"this_property": ["r²SCAN single point, 2 runs (6 atoms): 12 s (75 k-points) and 18 s (375 k-points) on 4 vCPUs (Intel Xeon).", "r²SCAN single point with band energies, 2 runs (6 atoms, 196 k-points): 25 s (bands at 118 k-points) and 28 s (bands at 38 k-points) on 4 vCPUs (Intel Xeon).", "r²SCAN+SOC single point with band energies, 5 runs (6 atoms, 196 k-points): from 6 s (bands at 12 k-points) to 15 s (bands at 109 k-points) on 16 vCPUs (AMD EPYC), summing to 48 s.", "r²SCAN+SOC single point with band energies (6 atoms, 196 k-points, bands at 9 k-points): 45 s on 4 vCPUs (Intel Xeon).", "Gaussian-process model of a hybrid's correction to the bands, 3 runs: 1 s each on 4 vCPUs (AMD EPYC), summing to 3 s.", "HSE06+SOC single point with band energies, 2 runs (6 atoms, 75 k-points, light settings): 63 s (bands at 12 k-points) and 76 s (bands at 18 k-points) on 16 vCPUs (AMD EPYC).", "r²SCAN+SOC single point with band energies, 2 runs (6 atoms, 196 k-points): 13 s (bands at 124 k-points) and 13 s (bands at 123 k-points) on 16 vCPUs (Intel Xeon).", "BoltzTraP2, band interpolation and Boltzmann transport, 3 runs (6 atoms, 7 bands): from 29 s to 51 s (both of those: 406 irreducible k-points) on 4 vCPUs (AMD EPYC), summing to 2.0 min.", "BoltzTraP2, band interpolation and search for valleys (6 atoms, 7 bands, 165 irreducible k-points): 17 s on 4 vCPUs (AMD EPYC).", "Together these used 75 vCPU-minutes."]}}